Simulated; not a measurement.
{"formula": "AcNiZn", "space_group": "P-6m2", "property": "electric field gradients and quadrupole couplings", "method": {"name": "r²SCAN", "program": "our DFT code", "known_error": "In our tests on 74 crystals, 83 quadrupole couplings of various elements lay typically 10% from the measured ones, and within 25% four times in five, though small ones can be far off."}, "notes": ["The gradients are for atoms at rest. Vzz is the tensor's principal value of largest size. A coupling is the size of eQVzz/h, for the isotope's tabulated quadrupole moment Q (Stone, IAEA, INDC(NDS)-0833, 2021).", "The gradient at Ni is less sure than the known error says. In our repeats of gradients over 0.3 × 10²¹ V/m² that passed our other checks, our DFT code's and VASP's sizes differed by over a quarter at 17 of 48 sites of Ni and 12 of 44 of Ir, against 4% of all others.", "We haven't compared a gradient at Ac with measurement, so the known error doesn't cover it.", "The values leave out spin–orbit coupling."], "caution": "Some of these results are doubtful; see the notes after them.", "structure": {"cell": {"a": 4.317, "c": 4.214}, "sites": [["Ac", "1a", 0, 0, 0], ["Ni", "1d", "1/3", "2/3", 0.5], ["Zn", "1f", "2/3", "1/3", 0.5]], "relaxed_in": "r²SCAN", "starting_structure": "a calculated one from the Open Quantum Materials Database"}, "values": {"sites": {"Ac": {"Vzz_1e21_V_per_m2": -12.7, "asymmetry": 0.0}, "Ni": {"Vzz_1e21_V_per_m2": 3.98, "asymmetry": 0.0, "isotope": "61Ni", "quadrupole_coupling_size_MHz": 15.6, "highest_NQR_line_MHz": 7.79}, "Zn": {"Vzz_1e21_V_per_m2": 7.46, "asymmetry": 0.0, "Vzz_axis": "along c", "isotope": "67Zn", "quadrupole_coupling_size_MHz": 22.0, "highest_NQR_line_MHz": 6.6}}}, "ground_state": {"method": "r²SCAN", "program": "our DFT code", "energy_above_hull_meV_per_atom": 32, "magnetic_order": "none"}, "notes_on_the_results": {"notes": ["At Ac and Ni, a coarser mesh of k-points may change the gradient by up to a quarter, or by 0.04 × 10²¹ V/m² where it is small.", "The remaining notes are on the crystal's structure and ground state.", "The crystal lies 32 meV per atom above another structure of this formula, one built by analogy with a form of AcNiIn, in space group C2/m."]}, "run_times": {"this_property": ["Our DFT code, r²SCAN single point with electric field gradients (3 atoms, 18,252 k-points): 42 s on 16 vCPUs (Intel Xeon).", "Our DFT code, r²SCAN single point with electric field gradients (3 atoms, 19×19×19 k-mesh): 33 s on 4 vCPUs (Intel Xeon).", "Together these used 13 vCPU-minutes."]}}